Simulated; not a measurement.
{"material": "Al₃Sc(111) on Ti-ended TiB₂(0001) (aluminium diboride structure)", "family": "metal films on borides", "design": {"metal": "Al3Sc(111)", "substrate": "TiB2(0001):Ti"}, "interface": "Al₃Sc(111) on Ti-ended TiB₂(0001) (aluminium diboride structure)", "metal_structure": "L1₂", "model": "A clean film on a clean face, at 0 K. It is strained to a common cell with at least six of its atoms to a layer, and never to a smaller one or a multiple of that, even where the two lattices match, so it usually meets the face at many different sites. The work of adhesion is the work to part them, or twice the metal's surface energy if that is less. The contact angle follows from it by the Young–Dupré equation.", "method": "r²SCAN+rVV10 with PAW at 450 eV, in the DFT code. The learned potential PET-MAD searched for the face's reconstruction and the film's placing, and DFT relaxed the lowest that it found, with the ceramic's lower half held and the film's outer layers rigid. There is no dipole correction. Each material's crystal and surface energy, and an insulator's band edges, were calculated once beforehand, and aren't among this design's timed runs.", "check_against_measurements": {"summary": "The work of adhesion was compared with published wetting, mostly read at second hand (Samsonov 1973, Passerone 2006 and 2007, and others). Nearly all is of liquid drops, whose works were divided by 0.78, the median ratio of the liquids' measured tensions to the calculated surface energies. On 18 pairs, changes were 1.21 J/m² off, against 1.36 for predicting none. All 18 were calculated to wet fully, though 13 were measured at over 90°, perhaps on oxidised faces. Each value is then twice the metal's surface energy, whatever the substrate. With one disputed pair, Cu on TiB₂, the method is no better than predicting no change. The height is unchecked. Those pairs are all on TiB₂, ZrB₂ and HfB₂, so the other borides are unchecked, as are films of Sb, Bi and compounds.", "properties": {"work of adhesion": {"bar": "missed, with an error in a change of 1.21 J/m² where at most 0.45 was allowed, and 55% of signs right where 80% were needed", "least_change_taken_as_resolved": "1.3 J/m²"}}}, "warnings": ["The film is perfectly ordered, and none of its elements is let gather at a face. Its contact angle is only formal."], "caution": "Some of these results are doubtful; see the notes after them.", "work_of_adhesion_J_per_m2": 3.0, "work_to_part_J_per_m2": 3.87, "work_to_part_before_sides_relax_J_per_m2": 4.04, "work_to_part_by_PET_MAD_J_per_m2": 3.64, "given_back_as_sides_relax_J_per_m2": {"film": 0.15, "ceramic": 0.02}, "contact_angle_degrees": 0, "metal_surface_energy_J_per_m2": 1.5, "ceramic_surface_energy_mean_of_both_faces_J_per_m2": 4.68, "first_layer_above_highest_ceramic_atom_angstrom": 2.41, "first_layer_to_nearest_ceramic_atom": {"Al–Ti": {"least_angstrom": 2.64, "mean_angstrom": 2.68, "film_atoms": 12, "film_atoms_near_the_least": 12, "near_means_within_angstrom": 0.35}, "Al–B": {"least_angstrom": 3.81, "mean_angstrom": 3.98, "film_atoms": 12, "film_atoms_near_the_least": 11, "near_means_within_angstrom": 0.35}, "Sc–Ti": {"least_angstrom": 2.72, "mean_angstrom": 2.94, "film_atoms": 4, "film_atoms_near_the_least": 4, "near_means_within_angstrom": 0.35}, "Sc–B": {"least_angstrom": 4.25, "mean_angstrom": 4.32, "film_atoms": 4, "film_atoms_near_the_least": 4, "near_means_within_angstrom": 0.35}}, "in_the_top_angstrom_of_a_cell_of_the_bare_face": "1 Ti", "area_angstrom2": 102.9, "film_principal_strains": [-0.0555, -0.0555], "angle_as_laid_between_film_shortest_in_plane_bond_and_face_shortest_repeat_degrees": 13.9, "k_mesh": [3, 3, 1], "crystals": ["Al₃Sc is indexed in Pm-3m, with a = 4.079 Å, as DFT relaxed it. It started from the Materials Project's entry mp-2121, which PET-MAD relaxed first."], "structure_relaxed_by_PET_MAD": {"cell_angstrom": [[-10.579, 2.618, 0.0], [-7.556, -7.853, 0.0], [0.0, 0.0, 28.612]], "elements": ["Ti", "Ti", "Ti", "Ti", "Ti", "Ti", "Ti", "Ti", "Ti", "Ti", "Ti", "Ti", "Ti", "B", "B", "B", "B", "B", "B", "B", "B", "B", "B", "B", "B", "B", "B", "B", "B", "B", "B", "B", "B", "B", "B", "B", "B", "B", "B", "Ti", "Ti", "Ti", "Ti", "Ti", "Ti", "Ti", "Ti", "Ti", "Ti", "Ti", "Ti", "Ti", "B", "B", "B", "B", "B", "B", "B", "B", "B", "B", "B", "B", "B", "B", "B", "B", "B", "B", "B", "B", "B", "B", "B", "B", "B", "B", "Ti", "Ti", "Ti", "Ti", "Ti", "Ti", "Ti", "Ti", "Ti", "Ti", "Ti", "Ti", "Ti", "B", "B", "B", "B", "B", "B", "B", "B", "B", "B", "B", "B", "B", "B", "B", "B", "B", "B", "B", "B", "B", "B", "B", "B", "B", "B", "Al", "Al", "Al", "Al", "Al", "Al", "Al", "Al", "Al", "Al", "Al", "Al", "Sc", "Sc", "Sc", "Sc", "Al", "Al", "Al", "Al", "Al", "Al", "Al", "Al", "Al", "Al", "Al", "Al", "Sc", "Sc", "Sc", "Sc", "Al", "Al", "Al", "Al", "Al", "Al", "Al", "Al", "Al", "Al", "Al", "Al", "Sc", "Sc", "Sc", "Sc", "Al", "Al", "Al", "Al", "Al", "Al", "Al", "Al", "Al", "Al", "Al", "Al", "Sc", "Sc", "Sc", "Sc"], "positions_angstrom": [[-15.07, -5.157, 13.477], [-13.586, -2.593, 13.401], [-12.041, -0.072, 13.477], [-12.112, -5.234, 13.399], [-10.559, -2.639, 13.401], [-8.987, 0.004, 13.461], [-9.149, -5.239, 13.478], [-7.568, -2.593, 13.423], [-6.013, 0.006, 13.424], [-6.082, -5.171, 13.461], [-4.543, -2.642, 13.423], [-3.055, -0.065, 13.46], [-10.578, 2.618, 13.381], [-7.547, 0.893, 11.884], [-13.607, -4.348, 11.856], [-12.074, -1.743, 11.857], [-4.533, 0.864, 11.867], [-10.584, -4.373, 11.856], [-9.055, -1.738, 11.866], [-9.081, -6.991, 11.892], [-7.574, -4.363, 11.884], [-6.043, -1.743, 11.875], [-16.626, -4.342, 11.893], [-4.541, -4.355, 11.867], [-3.01, -1.759, 11.885], [-10.559, 0.868, 11.894], [-13.601, -6.097, 11.867], [-12.088, -3.488, 11.862], [-10.558, -0.868, 11.883], [-10.584, -6.124, 11.883], [-9.073, -3.494, 11.867], [-7.545, -0.858, 11.864], [-7.574, -6.1, 11.893], [-6.059, -3.487, 11.864], [-4.526, -0.886, 11.864], [-15.124, -3.474, 11.883], [-13.592, -0.875, 11.867], [-1.507, -0.891, 11.893], [-9.051, 1.759, 11.894], [-15.116, -5.227, 10.266], [-13.603, -2.614, 10.259], [-12.082, 0.001, 10.266], [-12.09, -5.237, 10.259], [-10.574, -2.615, 10.258], [-9.062, 0.008, 10.267], [-9.07, -5.24, 10.266], [-7.557, -2.616, 10.261], [-6.044, 0.003, 10.261], [-6.052, -5.233, 10.267], [-4.532, -2.617, 10.261], [-3.019, -0.006, 10.267], [0.001, 0.001, 10.28], [-7.556, 0.872, 8.652], [-13.601, -4.363, 8.652], [-12.09, -1.745, 8.652], [-4.534, 0.872, 8.652], [-10.579, -4.363, 8.652], [-9.068, -1.745, 8.652], [-9.068, -6.98, 8.652], [-7.556, -4.363, 8.652], [-6.045, -1.745, 8.652], [-16.624, -4.363, 8.652], [-4.534, -4.363, 8.652], [-3.022, -1.745, 8.652], [-10.579, 0.872, 8.652], [-13.601, -6.108, 8.652], [-12.09, -3.49, 8.652], [-10.579, -0.872, 8.652], [-10.579, -6.108, 8.652], [-9.068, -3.49, 8.652], [-7.556, -0.872, 8.652], [-7.556, -6.108, 8.652], [-6.045, -3.49, 8.652], [-4.534, -0.872, 8.652], [-15.113, -3.49, 8.652], [-13.601, -0.872, 8.652], [-1.511, -0.872, 8.652], [-9.068, 1.745, 8.652], [-15.113, -5.235, 6.996], [-13.601, -2.618, 6.996], [-12.09, -0.0, 6.996], [-12.09, -5.235, 6.996], [-10.579, -2.618, 6.996], [-9.068, -0.0, 6.996], [-9.068, -5.235, 6.996], [-7.556, -2.618, 6.996], [-6.045, -0.0, 6.996], [-6.045, -5.235, 6.996], [-4.534, -2.618, 6.996], [-3.022, -0.0, 6.996], [0.0, 0.0, 6.996], [-7.556, 0.872, 5.5], [-13.601, -4.363, 5.5], [-12.09, -1.745, 5.5], [-4.534, 0.872, 5.5], [-10.579, -4.363, 5.5], [-9.068, -1.745, 5.5], [-9.068, -6.98, 5.5], [-7.556, -4.363, 5.5], [-6.045, -1.745, 5.5], [-16.624, -4.363, 5.5], [-4.534, -4.363, 5.5], [-3.022, -1.745, 5.5], [-10.579, 0.872, 5.5], [-13.601, -6.108, 5.5], [-12.09, -3.49, 5.5], [-10.579, -0.873, 5.5], [-10.579, -6.108, 5.5], [-9.068, -3.49, 5.5], [-7.556, -0.873, 5.5], [-7.556, -6.108, 5.5], [-6.045, -3.49, 5.5], [-4.534, -0.873, 5.5], [-15.113, -3.49, 5.5], [-13.601, -0.873, 5.5], [-1.511, -0.873, 5.5], [-9.068, 1.745, 5.5], [-15.534, -6.09, 15.904], [-19.356, -9.817, 15.707], [-20.69, -4.357, 15.938], [-24.456, -8.512, 15.735], [-16.073, -3.439, 15.938], [-20.15, -7.036, 15.904], [-21.477, -1.868, 15.7], [-25.35, -5.957, 15.743], [-13.53, -4.009, 15.705], [-17.593, -7.895, 15.943], [-18.672, -2.566, 15.902], [-22.69, -6.461, 15.736], [-18.116, -5.229, 16.118], [-21.901, -9.162, 16.051], [-23.398, -3.92, 16.051], [-27.196, -7.841, 16.052], [-18.518, -6.761, 18.38], [-14.703, -2.845, 18.358], [-23.792, -5.458, 18.34], [-19.994, -1.522, 18.342], [-19.242, -4.114, 18.376], [-23.033, -8.05, 18.336], [-13.967, -5.456, 18.337], [-17.759, -9.375, 18.355], [-16.588, -4.81, 18.379], [-20.389, -8.708, 18.339], [-21.886, -3.464, 18.355], [-25.658, -7.413, 18.336], [-21.156, -6.067, 18.354], [-17.327, -2.177, 18.353], [-15.87, -7.437, 18.355], [-12.073, -3.482, 18.313], [-17.737, -3.701, 20.757], [-21.516, -7.628, 20.757], [-23.027, -2.393, 20.757], [-26.805, -6.319, 20.757], [-16.982, -6.319, 20.757], [-20.76, -10.245, 20.757], [-22.271, -5.01, 20.757], [-26.049, -8.937, 20.757], [-19.626, -5.665, 20.757], [-23.405, -9.591, 20.757], [-24.916, -4.356, 20.757], [-28.694, -8.282, 20.757], [-15.093, -4.356, 20.757], [-18.871, -8.282, 20.757], [-20.382, -3.047, 20.757], [-24.16, -6.973, 20.757], [-15.47, -5.883, 23.112], [-19.249, -9.809, 23.112], [-20.76, -4.574, 23.112], [-24.538, -8.5, 23.112], [-16.226, -3.265, 23.112], [-20.004, -7.192, 23.112], [-21.516, -1.956, 23.112], [-25.294, -5.883, 23.112], [-13.581, -3.92, 23.112], [-17.36, -7.846, 23.112], [-18.871, -2.611, 23.112], [-22.649, -6.537, 23.112], [-18.115, -5.228, 23.112], [-21.893, -9.155, 23.112], [-23.405, -3.92, 23.112], [-27.183, -7.846, 23.112]]}, "structure_relaxed_by_DFT": {"cell_angstrom": [[-10.579, 2.618, 0.0], [-7.556, -7.853, 0.0], [0.0, 0.0, 28.612]], "elements": ["Ti", "Ti", "Ti", "Ti", "Ti", "Ti", "Ti", "Ti", "Ti", "Ti", "Ti", "Ti", "Ti", "B", "B", "B", "B", "B", "B", "B", "B", "B", "B", "B", "B", "B", "B", "B", "B", "B", "B", "B", "B", "B", "B", "B", "B", "B", "B", "Ti", "Ti", "Ti", "Ti", "Ti", "Ti", "Ti", "Ti", "Ti", "Ti", "Ti", "Ti", "Ti", "B", "B", "B", "B", "B", "B", "B", "B", "B", "B", "B", "B", "B", "B", "B", "B", "B", "B", "B", "B", "B", "B", "B", "B", "B", "B", "Ti", "Ti", "Ti", "Ti", "Ti", "Ti", "Ti", "Ti", "Ti", "Ti", "Ti", "Ti", "Ti", "B", "B", "B", "B", "B", "B", "B", "B", "B", "B", "B", "B", "B", "B", "B", "B", "B", "B", "B", "B", "B", "B", "B", "B", "B", "B", "Al", "Al", "Al", "Al", "Al", "Al", "Al", "Al", "Al", "Al", "Al", "Al", "Sc", "Sc", "Sc", "Sc", "Al", "Al", "Al", "Al", "Al", "Al", "Al", "Al", "Al", "Al", "Al", "Al", "Sc", "Sc", "Sc", "Sc", "Al", "Al", "Al", "Al", "Al", "Al", "Al", "Al", "Al", "Al", "Al", "Al", "Sc", "Sc", "Sc", "Sc", "Al", "Al", "Al", "Al", "Al", "Al", "Al", "Al", "Al", "Al", "Al", "Al", "Sc", "Sc", "Sc", "Sc"], "positions_angstrom": [[-15.078, -5.18, 13.451], [-13.594, -2.585, 13.4], [-12.061, -0.058, 13.449], [-12.12, -5.245, 13.399], [-10.553, -2.641, 13.398], [-9.008, -0.006, 13.443], [-9.132, -5.233, 13.45], [-7.578, -2.598, 13.419], [-6.014, 0.01, 13.419], [-6.071, -5.182, 13.442], [-4.54, -2.648, 13.418], [-3.056, -0.048, 13.442], [-10.582, 2.618, 13.39], [-7.55, 0.886, 11.892], [-13.607, -4.351, 11.871], [-12.077, -1.746, 11.87], [-4.534, 0.865, 11.878], [-10.586, -4.373, 11.87], [-9.06, -1.742, 11.879], [-9.077, -6.99, 11.898], [-7.571, -4.364, 11.891], [-6.045, -1.745, 11.891], [-16.627, -4.35, 11.899], [-4.54, -4.358, 11.879], [-3.014, -1.757, 11.891], [-10.566, 0.869, 11.899], [-13.603, -6.101, 11.879], [-12.09, -3.49, 11.88], [-10.563, -0.872, 11.889], [-10.586, -6.121, 11.888], [-9.071, -3.495, 11.878], [-7.548, -0.862, 11.879], [-7.568, -6.105, 11.898], [-6.058, -3.488, 11.878], [-4.528, -0.885, 11.878], [-15.121, -3.477, 11.889], [-13.595, -0.874, 11.878], [-1.508, -0.885, 11.898], [-9.059, 1.754, 11.9], [-15.117, -5.231, 10.273], [-13.604, -2.617, 10.266], [-12.084, 0.001, 10.272], [-12.089, -5.237, 10.266], [-10.577, -2.616, 10.266], [-9.064, 0.006, 10.274], [-9.069, -5.241, 10.272], [-7.555, -2.619, 10.27], [-6.046, -0.0, 10.27], [-6.052, -5.235, 10.273], [-4.533, -2.616, 10.27], [-3.019, -0.006, 10.273], [0.0, -0.0, 10.281], [-7.556, 0.872, 8.652], [-13.601, -4.363, 8.652], [-12.09, -1.745, 8.652], [-4.534, 0.872, 8.652], [-10.579, -4.363, 8.652], [-9.068, -1.745, 8.652], [-9.068, -6.98, 8.652], [-7.556, -4.363, 8.652], [-6.045, -1.745, 8.652], [-16.624, -4.363, 8.652], [-4.534, -4.363, 8.652], [-3.022, -1.745, 8.652], [-10.579, 0.872, 8.652], [-13.601, -6.108, 8.652], [-12.09, -3.49, 8.652], [-10.579, -0.872, 8.652], [-10.579, -6.108, 8.652], [-9.068, -3.49, 8.652], [-7.556, -0.872, 8.652], [-7.556, -6.108, 8.652], [-6.045, -3.49, 8.652], [-4.534, -0.872, 8.652], [-15.113, -3.49, 8.652], [-13.601, -0.872, 8.652], [-1.511, -0.872, 8.652], [-9.068, 1.745, 8.652], [-15.113, -5.235, 6.996], [-13.601, -2.618, 6.996], [-12.09, 0.0, 6.996], [-12.09, -5.235, 6.996], [-10.579, -2.618, 6.996], [-9.068, 0.0, 6.996], [-9.068, -5.235, 6.996], [-7.556, -2.618, 6.996], [-6.045, 0.0, 6.996], [-6.045, -5.235, 6.996], [-4.534, -2.618, 6.996], [-3.022, 0.0, 6.996], [0.0, 0.0, 6.996], [-7.556, 0.872, 5.5], [-13.601, -4.363, 5.5], [-12.09, -1.745, 5.5], [-4.534, 0.872, 5.5], [-10.579, -4.363, 5.5], [-9.068, -1.745, 5.5], [-9.068, -6.98, 5.5], [-7.556, -4.363, 5.5], [-6.045, -1.745, 5.5], [-16.624, -4.363, 5.5], [-4.534, -4.363, 5.5], [-3.022, -1.745, 5.5], [-10.579, 0.872, 5.5], [-13.601, -6.108, 5.5], [-12.09, -3.49, 5.5], [-10.579, -0.873, 5.5], [-10.579, -6.108, 5.5], [-9.068, -3.49, 5.5], [-7.556, -0.873, 5.5], [-7.556, -6.108, 5.5], [-6.045, -3.49, 5.5], [-4.534, -0.873, 5.5], [-15.113, -3.49, 5.5], [-13.601, -0.873, 5.5], [-1.511, -0.873, 5.5], [-9.068, 1.745, 5.5], [-15.528, -6.083, 15.888], [-19.364, -9.822, 15.668], [-20.693, -4.353, 15.925], [-24.454, -8.506, 15.718], [-16.071, -3.44, 15.926], [-20.151, -7.047, 15.885], [-21.482, -1.861, 15.665], [-25.354, -5.963, 15.722], [-13.524, -4.012, 15.669], [-17.594, -7.899, 15.934], [-18.679, -2.561, 15.878], [-22.697, -6.46, 15.72], [-18.117, -5.23, 16.112], [-21.898, -9.165, 16.037], [-23.402, -3.92, 16.037], [-27.202, -7.846, 16.036], [-18.521, -6.754, 18.377], [-14.701, -2.845, 18.354], [-23.8, -5.462, 18.334], [-19.996, -1.521, 18.337], [-19.238, -4.12, 18.376], [-23.036, -8.048, 18.333], [-13.969, -5.461, 18.336], [-17.763, -9.384, 18.356], [-16.599, -4.816, 18.378], [-20.394, -8.71, 18.337], [-21.894, -3.462, 18.353], [-25.658, -7.417, 18.33], [-21.159, -6.064, 18.312], [-17.322, -2.182, 18.311], [-15.878, -7.446, 18.315], [-12.075, -3.485, 18.249], [-17.741, -3.703, 20.742], [-21.519, -7.629, 20.742], [-23.03, -2.394, 20.742], [-26.809, -6.32, 20.742], [-16.985, -6.32, 20.742], [-20.764, -10.247, 20.742], [-22.275, -5.012, 20.742], [-26.053, -8.938, 20.742], [-19.63, -5.666, 20.742], [-23.408, -9.592, 20.742], [-24.92, -4.357, 20.742], [-28.698, -8.284, 20.742], [-15.096, -4.357, 20.742], [-18.874, -8.284, 20.742], [-20.386, -3.048, 20.742], [-24.164, -6.975, 20.742], [-15.474, -5.884, 23.097], [-19.252, -9.811, 23.097], [-20.764, -4.575, 23.097], [-24.542, -8.502, 23.097], [-16.23, -3.267, 23.097], [-20.008, -7.193, 23.097], [-21.519, -1.958, 23.097], [-25.297, -5.884, 23.097], [-13.585, -3.921, 23.097], [-17.363, -7.847, 23.097], [-18.874, -2.612, 23.097], [-22.653, -6.539, 23.097], [-18.119, -5.23, 23.097], [-21.897, -9.156, 23.097], [-23.408, -3.921, 23.097], [-27.186, -7.847, 23.097]]}, "work_of_adhesion_is_capped": "The calculated work to part is larger than the metal's own work of cohesion, so the work of adhesion is the latter. The work to part is the interface's, and a margin of under about 0.1 J/m² doesn't settle which would break first.", "notes_on_the_results": {"known_limit": "The work to part is the strained film's, while the metal's surface energy is the unstrained one. The contact angle, the cap on the work of adhesion and any interface energy therefore mix the two, and may be biased where the strain changes the film's area by over 5%, as it does in this cell. The size of that bias wasn't calculated. "}, "run_times": ["search of a film's placings with PET-MAD (181 atoms): 95 s on 16 vCPUs (AMD EPYC).", "r²SCAN+rVV10 relaxation of a slab, 5 runs (64 to 181 atoms): 47 to 217 s each on 16 vCPUs (AMD EPYC)."]}